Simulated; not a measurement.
{"formula": "CaNi2Sn", "space_group": "P6_3/mmc", "property": "relaxed structure and formation energy", "method": {"name": "r²SCAN", "program": "dft", "known_error": "On alloys and other crystals with few anions or none in our tests, it missed measured formation enthalpies by 0.05 eV per atom and volumes by 1.5% on average. Its competing phases and elements may have used any of our builds. Put on one zero, their energies agreed within 0.13 meV per atom in nine of ten, but about one magnetic run in fifty ended in another state."}, "notes": ["A learned potential took the relaxation's first steps, and DFT finished it. No distortion of lower symmetry was looked for, except any that an order of spins or orbitals brings, so the crystal may be unstable against one.", "The values with spin–orbit coupling rest on a further run, with no atom moved. All the others leave it out.", "The hull is built from a list of measured and predicted phases of these elements, in the same method. Most of those were relaxed by a learned potential and then loosely by DFT, which in a few left the potential's cell as it was.", "In our tests the cohesive energies of 22 transition metals missed by 0.4 eV per atom on average, and a compound carries its elements' errors in proportion.", "The states at the Fermi level are averaged over about 0.1 eV.", "The formation energy is relative to fcc Ca, ferromagnetic fcc Ni and grey Sn.", "r²SCAN puts grey tin, the reference for Sn, about 0.1 eV per atom too far below white tin, the metal (against the real difference in Mehl et al., arXiv:2010.07168). So a metal's formation energy can be about 0.1 eV too high for each Sn atom, as our fit to measured intermetallics also finds, with a wide scatter. That changes its energy above the hull only where elemental Sn is a competing phase."], "values": {"formation_energy_eV_per_atom": -0.33, "energy_above_hull_meV_per_atom": 46, "cohesive_energy_eV_per_atom": 3.99, "band_gap_eV": 0.0, "states_at_fermi_level_per_eV_per_atom": 0.53, "unenhanced_sommerfeld_coefficient_mJ_per_K2_per_mol_of_atoms": 1.25, "density_g_per_cm3": 5.82, "volume_Å3_per_atom": 19.71, "magnetic_order": "none", "formation_energy_with_spin_orbit_eV_per_atom": -0.331, "band_gap_with_spin_orbit_eV": 0.0, "states_at_fermi_level_with_spin_orbit_per_eV_per_atom": 0.53, "dimensions_of_bonding": 3, "is_polar": false, "nearest_neighbours_Å": {"Ni–Sn": 2.52, "Ca–Ni": 2.8}, "neighbours": {"Ca": "8 Ni (2 at 2.80 and 6 at 3.25 Å, the nearest two 180° apart) and 6 Sn at 3.49 Å", "Ni": "3 Sn at 2.52 Å, 3 Ni at 2.59 Å and 4 Ca (1 at 2.80 and 3 at 3.25 Å)", "Sn": "6 Ni at 2.52 Å and 6 Ca at 3.49 Å [distorted icosahedron]"}, "lowest_mixture_of_other_formulas": [{"formula": "Ca2NiSn2", "space_group": "C2/m", "share_of_atoms": 0.625, "formation_energy_eV_per_atom": -0.602, "structure_is_from": "OQMD"}, {"formula": "Ni", "share_of_atoms": 0.375}], "energy_above_that_mixture_meV_per_atom": 46}, "structure": {"cell": {"a": 4.312, "c": 9.791}, "sites": [["Ca", "2c", "1/3", "2/3", 0.25], ["Ni", "4f", "1/3", "2/3", 0.5365], ["Sn", "2a", 0, 0, 0]], "relaxed_in": "r²SCAN", "before_relaxation": {"source": "a calculated one from the Alexandria database", "space_group": "P6_3/mmc", "cell": {"a": 4.358, "c": 9.788}, "sites": [["Ca", "2c", "1/3", "2/3", 0.25], ["Ni", "4f", "1/3", "2/3", 0.5385], ["Sn", "2a", 0, 0, 0]]}}, "notes_on_the_results": {"notes": ["Another structure of this formula, one from Alexandria in space group Pmma, lies 2 meV per atom below the crystal, which counts as a tie, and its volume is about 8% smaller.", "The relaxed crystal is itself among the listed phases, one built by analogy with a form of CaNi₂Si.", "No lower state came from starting with parallel or opposed spins."]}, "run_times": {"relaxation_and_ground_state": ["The learned potential PET-OMat, first guess at the structure, which DFT may not use (8 atoms): 11 s on 4 vCPUs (Intel Xeon).", "r²SCAN single point, 9 runs (8 atoms): from 5 s (256 k-points, light settings) to 20 s (256 k-points, spin-polarised, light settings) on 4 vCPUs, summing to 1.9 min.", "r²SCAN single point, 2 runs (16 atoms, 128 k-points, spin-polarised, light settings): 11 to 16 s each on 16 vCPUs (AMD EPYC).", "r²SCAN relaxation (8 atoms, 324 k-points, 6 steps): 16 s on 4 vCPUs (AMD EPYC).", "r²SCAN single point with band energies (8 atoms, 324 k-points, bands at 128 k-points): 16 s on 4 vCPUs (AMD EPYC).", "r²SCAN single point with density of states (8 atoms, 147 k-points, 1,176-point k-mesh for the density of states): 15 s on 4 vCPUs (AMD EPYC).", "r²SCAN+SOC single point with density of states (8 atoms, 147 k-points, 1,176-point k-mesh for the density of states): 12 s on 16 vCPUs (AMD EPYC).", "Together these used 22 vCPU-minutes."]}}